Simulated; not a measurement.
{"formula": "RbSb2Po4", "space_group": "P-1", "property": "point defect", "of": {"defect": "Rb vacancy"}, "method": {"name": "r²SCAN+rVV10 supercell at one k-point, searched from several starting structures in PBEsol, corrected for its size, and set against HSE06's band edges", "program": "VASP 6.6.1, with our DFT code for the band edges and the permittivity, and pydefect 0.10.1 for the correction", "known_error": "This sort of defect wasn't checked systematically, but donors' levels deeper than 0.1 eV were 0.4 eV from measured ones on average, and anion vacancies' 0.6 eV; formation energies were 0.5 eV off for Schottky and Frenkel pairs, nearly all in halides, and a like calculation of neutral oxygen vacancies was 0.8 eV off."}, "notes": ["Charges from +3 to −1 were calculated, in a supercell of 56 atoms whose images lie 13.3 Å apart. There, at one mean-value k-point, away from Γ, VASP relaxed eight defect structures with PBEsol, and then, with r²SCAN+rVV10, the best at each charge that the defect held. A relaxation stops, often at its first step in the second functional, once it is predicted to gain under 4 meV more in the first or 8 meV in the second, and that gain is counted. One that runs out of steps may have up to 50 meV left. The size correction (after Kumagai and Oba) uses a static permittivity of 23 to 80 by axis.", "The remaining notes are on the crystal's structure and ground state.", "Nearly all the compounds of Po from which the hull is built are copies of like elements' compounds, so a missing competing phase is likelier than usual.", "The ground state's band edges weren't searched for again with spin–orbit coupling, so its gap with that may be too wide. The ground state's two gaps alone don't show whether spin–orbit coupling has inverted the bands.", "Without spin–orbit coupling, the gap in r²SCAN+rVV10 of a compound of Pb, Bi or Po can be far wider than the real one, as it is in PbTe and Bi₂Te₃."], "values": {"host_band_gap_eV": 0.51, "stable_charges": [0, -1], "transition_levels": [{"charges": "0/-1", "above_valence_band_eV": 0.0, "below_conduction_band_eV": 0.51, "kind": "shallow acceptor"}], "formation_energy_with_fermi_level_at_valence_band_top_eV": {"0": 0.67, "-1": 0.67}, "formation_energy_with_fermi_level_in_mid_gap_eV": 0.42, "growth_for_these_energies": {"favours_the_defect": "most", "chemical_potentials_from_elements_at_0_K_eV": {"Rb": -1.91}, "in_equilibrium_with": ["the phases into which the crystal would decompose, in its place", "solid Rb₂Po₃ (structure by analogy)", "solid Rb₂Po₅ (structure by analogy)"]}}, "structure": {"cell": {"a": 7.032, "b": 7.656, "c": 10.478, "alpha": 79.26, "beta": 83.03, "gamma": 74.39}, "sites": [["Rb", "2i", 0.1681, 0.1928, 0.0564], ["Sb", "2i", 0.1523, 0.2013, 0.5275], ["Sb", "2i", 0.4591, 0.6063, 0.6516], ["Po", "2i", 0.0883, 0.4925, 0.7103], ["Po", "2i", 0.2341, 0.8636, 0.3738], ["Po", "2i", 0.3374, 0.9441, 0.7648], ["Po", "2i", 0.3815, 0.6213, 0.0971]], "relaxed_in": "r²SCAN+rVV10", "starting_structure": "a guess, made by putting other elements into another crystal's structure, with its cell estimated from like compounds, by learned potentials and a fit to DFT's volumes"}, "ground_state": {"method": "r²SCAN+rVV10", "program": "our DFT code", "energy_above_hull_meV_per_atom": 18, "magnetic_order": "none"}, "notes_on_the_results": {"notes": ["Aligned by the mean electrostatic potential, HSE06's valence-band top lies 0.14 eV below r²SCAN+rVV10's, and its conduction-band bottom 0.06 eV above r²SCAN+rVV10's, whose gap is 0.30 eV with the supercell's settings. These values leave out spin–orbit coupling, which narrows the ground state's gap by 0.06 eV. Unless it is said below, a deep level stays put while those edges move, so its depth changes by that edge's shift.", "The level (0/−1) is shallow: no deeper state of its hole was found by a search that began in PBEsol, and a hydrogen-like model with a calculated band mass of 0.35 free-electron masses binds it by under 0.01 eV.", "At a charge of −1, its 10 nearest Po (at first 3.72 to 4.18 Å away) move by under 0.05 Å on average.", "These energies put the crystal 18 meV per atom above its competing phases of other formulas, which is within the functional's error, so it is taken as level with them, which narrows the chemical potentials' range or fixes them.", "These further numbers aren't settled. A state at a charge of 0 isn't counted, since some of the charge is in a band. If it is counted, then by r²SCAN+rVV10's own states, at 0 and −1, (0/−1) lies 0.08 eV inside the valence band. A carrier in a wide orbital is counted from its band edge there, and moves with it from r²SCAN to HSE06. The energy of so spread a hole depends on the cell. At its one k-point, the perfect crystal's highest filled level lies 0.17 eV below the valence-band top."]}, "run_times": {"this_property": ["Our DFT code, r²SCAN single point (14 atoms, 18 k-points): 34 s on 4 vCPUs (Intel Xeon).", "Our DFT code, r²SCAN single point (14 atoms, 90 k-points): 42 s on 16 vCPUs (Intel Xeon).", "Our DFT code, r²SCAN single point with band energies, 5 runs (14 atoms): from 12 s (40 k-points, bands at 4 k-points) to 89 s (48 k-points, bands at 146 k-points) on 16 vCPUs, summing to 3.1 min.", "Our DFT code, HSE06 single point with band energies (14 atoms, 24 k-points, bands at 9 k-points): 3.3 min on 32 vCPUs (AMD EPYC).", "Our DFT code, r²SCAN DFPT Γ-point phonons, permittivity and Born charges with their ground state (14 atoms, 90 k-points): 1.8 h on 32 vCPUs (Intel Xeon).", "Our DFT code, r²SCAN DFPT Γ-point phonons with their ground state (14 atoms, 315 k-points): 9.4 h on 16 vCPUs (Intel Xeon).", "pydefect, finite-size charge corrections, 7 runs: 2 s each on 4 vCPUs, summing to 14 s.", "Its runs, timed or not, include those on the perfect crystal, and any on an element, but not those behind its hull of competing phases."]}}